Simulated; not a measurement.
{"formula": "KCaPS4", "space_group": "P2_1/m", "property": "band gap", "method": {"name": "HSE06, without phonons or spin–orbit coupling, but for the values that name the coupling", "program": "dft", "known_error": "In our tests on 150 semiconductors to which it gave 1 to 4 eV, HSE06 missed the measured gap by 0.3 eV on average, and was up to about 1 eV too narrow in ionic ones."}, "notes": ["Coordinates of k are in the reciprocal axes of the conventional cell."], "structure": {"cell": {"a": 6.433, "b": 6.567, "c": 8.449, "beta": 107.5}, "sites": [["K", "2e", 0.2263, 0.25, 0.4329], ["Ca", "2e", 0.2668, 0.25, 0.9498], ["P", "2e", 0.7085, 0.25, 0.815], ["S", "2e", 0.8899, 0.25, 0.0592], ["S", "2e", 0.9, 0.25, 0.662], ["S", "4f", 0.4952, 0.5033, 0.2288]], "relaxed_in": "r²SCAN+rVV10", "starting_structure": "a calculated one from the Alexandria database"}, "values": {"band_gap_eV": 3.74, "gap_type": "indirect", "valence_top_at": "Γ", "conduction_bottom_at": "zone-boundary point k = (0.5, 0, 0)", "least_direct_gap_eV": 3.81, "least_direct_gap_at": "zone-boundary point k = (0.5, 0, 0)", "band_gap_with_spin_orbit_eV": 3.73}, "ground_state": {"method": "r²SCAN+rVV10", "program": "dft", "energy_above_hull_meV_per_atom": 0, "band_gap_eV": 3.0, "magnetic_order": "none"}, "notes_on_the_results": {"notes": ["The gap with spin–orbit coupling is HSE06's, less the 0.01 eV that the coupling takes from the gap in r²SCAN on this structure."]}, "run_times": {"this_property": ["HSE06 single point with band energies (14 atoms, 3×3×3 k-mesh, bands at 5 k-points): 17 s on 16 vCPUs (Intel Xeon).", "r²SCAN single point (14 atoms, 30 k-points): 11 s on 4 vCPUs (Intel Xeon).", "r²SCAN single point (14 atoms, 120 k-points): 7 s on 16 vCPUs (AMD EPYC).", "r²SCAN single point with band energies (14 atoms, 30 k-points, bands at 76 k-points): 9 s on 16 vCPUs (AMD EPYC).", "r²SCAN single point with band energies (14 atoms, 30 k-points, bands at 21 k-points): 23 s on 4 vCPUs (Intel Xeon).", "r²SCAN+SOC single point with band energies (14 atoms, 30 k-points, with a search for the band edges over many further k-points): 10 s on 16 vCPUs (AMD EPYC).", "Together these used 14 vCPU-minutes.", "Of these, the runs added for a study of the band edges with spin–orbit coupling (methods run: r²SCAN, r²SCAN+SOC) used 9.2 vCPU-minutes.", "A calculation may also rest on runs that weren't added for it."]}}